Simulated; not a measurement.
{"formula": "Cs2RbCd2Br7", "space_group": "I4/mmm", "property": "effective masses", "method": {"name": "r²SCAN+rVV10 without spin–orbit coupling or phonons, as the bare bands' conductivity masses, averaged over each edge's carriers at 300 K", "program": "The DFT code and BoltzTraP2 26.3.1", "known_error": "We have no test on bands as narrow as its holes', whose masses depend strongly on the functional, and whose real carriers often hop as small polarons, while in our tests the electrons' masses of 12 semiconductors were 8% off HSE06's."}, "notes": ["A carrier's mass is the harmonic mean over directions.", "The distance to the next band is the least at one k-point, among the states within 0.1 eV of the edge.", "Coordinates of k are in the reciprocal axes of the conventional cell.", "The remaining notes are on the crystal's structure and ground state.", "The gap of a halide in r²SCAN+rVV10 is typically 25 to 35% too narrow, by our tests."], "caution": "Some of these results are doubtful; see the notes after them.", "structure": {"cell": {"a": 5.484, "c": 28.258}, "sites": [["Cs", "4e", 0, 0, 0.179], ["Rb", "2a", 0, 0, 0], ["Cd", "4e", 0, 0, 0.4014], ["Br", "2b", 0, 0, 0.5], ["Br", "4e", 0, 0, 0.3057], ["Br", "8g", 0, 0.5, 0.0913]], "relaxed_in": "r²SCAN+rVV10", "starting_structure": "a calculated one from the Alexandria database"}, "values": {"electron_mass_mₑ": 0.4, "electron_masses_by_direction_mₑ": {"in the ab plane": 0.29, "along c": 1.6}, "electron_density_of_states_mass_mₑ": 0.46, "effective_density_of_conduction_states_at_300_K_per_cm3": 7.7e+18, "conduction_bottom_at": "Γ", "distance_to_the_next_conduction_band_eV": 1.33, "hole_mass_mₑ": 3.4, "hole_masses_by_direction_mₑ": {"in the ab plane": 2.3, "along c": 48}, "hole_density_of_states_mass_mₑ": 7.3, "effective_density_of_valence_states_at_300_K_per_cm3": 4.9e+20, "valence_top_at": "near k = (0.4, 0.4, 0)", "distance_to_the_next_valence_band_eV": 0.0}, "ground_state": {"method": "r²SCAN+rVV10", "program": "dft", "energy_above_hull_meV_per_atom": 22, "magnetic_order": "none"}, "notes_on_the_results": {"notes": ["HSE06 puts the valence top at zone-boundary point k = (0.5, 0, 0.5), so the holes' masses may differ from these."]}, "run_times": {"this_property": ["r²SCAN+rVV10 single point with band energies, 2 runs (12 atoms, 25 k-points): 10 s (bands at 1 k-point) and 15 s (bands at 21 k-points) on 4 vCPUs (Intel Xeon).", "r²SCAN+rVV10 single point with band energies, 5 runs (12 atoms, 25 k-points): from 9 s (bands at 125 k-points) to 18 s (bands at 252 k-points) on 16 vCPUs, summing to 58 s.", "BoltzTraP2, band interpolation and Boltzmann transport (12 atoms, 8 bands, 501 irreducible k-points): 8 s on 4 vCPUs (AMD EPYC).", "Together these used 18 vCPU-minutes."]}}